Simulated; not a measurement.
{"material": "P-3m1 PtSe₂(0001) on R-3m CaCN₂(11-20)", "family": "metals on semiconductors and insulators", "design": {"substrate": "CaCN2", "film": "PtSe2", "fit": 1}, "method": "One abrupt interface between two stoichiometric slabs in vacuum, at 0 K, with the film strained to the substrate. Indices are on the axes of each space group's standard setting. Each crystal was relaxed beforehand in r²SCAN+rVV10 in VASP. The learned potential PET-MAD ranked its faces and endings, and with D3 chose the arrangement, and but for magnetic metals and some other magnets set the film's thinning and inner displacements and each slab's far face, which DFT holds as they are. r²SCAN+rVV10 in our DFT code (PAW, 480 eV, dipole correction) relaxed up to 6 Å on each side of the interface, and the same atoms of each slab alone, for up to three pairs of endings. The values are those of the pair with the highest work of separation less the cost of its two cuts, which is the potential's less what the bare slabs gain in DFT. Band edges are those of the unstrained bulk crystals in HSE06, plus any spin–orbit shift from r²SCAN in VASP, lined up by the atoms' potentials in each slab's middle, and followed to the interface along any field there.", "check_against_measurements": {"summary": "The barriers were compared with published measurements on 249 pairs, whatever face was measured and with a pair's two barriers related by its measured gap, and were 0.45 eV off for electrons and 0.53 for holes (root mean square), with the largest misses on wide gaps. Their differences between two substrates under one metal beat predicting none, though for electrons only narrowly without the gaps of over 5 eV, but those between two metals on one substrate didn't: they were 0.44 eV off against 0.38, though 70% of those measured at 0.2 eV or more had the right sign. The works were compared with those of 62 pairs, mostly from liquid drops on ceramics or glass and then raised by 28% (the median by which the solid metals' calculated surface energies exceed their liquids' measured surface tensions), and were 0.76 J/m² too high on average, most of all on nitrides, SiC and diamond, and their differences were worse than predicting none (1.04 against 0.54 J/m²). The dipole is unchecked. Where two metals' barriers were calculated to differ by 0.65 eV or more, the measured difference was typically a third of that, so a ranking of metals is the calculation's, and may not hold in real contacts. The 25 electron barriers that were calculated at 0.6 eV or less, with 1.5 eV or more for holes, were 0.5 eV too low on average. About a fifth of the library was added after this comparison: most of its magnets, ordered alloys and semimetals, every crystal of over 24 atoms, and those with Pr, Nd or a noble gas. Eleven electron barriers with those metals, seven of them Cr's, were then 0.77 eV off, or 0.43 without Cr on BN, which was 2.2 eV too low. Three more were stopped unfinished.", "properties": {"electron barrier": {"bar": "missed, with an error in a change of substrate of 0.63 eV, against a bar of 0.40 and 1.31 for predicting no change", "least_change_taken_as_resolved": "0.65 eV"}, "hole barrier": {"bar": "missed, with an error in a change of substrate of 0.80 eV, against a bar of 0.40 and 1.71 for predicting no change", "least_change_taken_as_resolved": "0.8 eV"}}, "failed": {"a barrier's change between two metals on one substrate": "an error of 0.44 eV, against a bar of 0.40 and 0.38 for predicting no change", "work of separation": "an error in a change of 1.04 J/m², against a bar of 0.45 and 0.54 for predicting no change"}}, "known_limit": "Against measurements of liquid metals on crystals with a gap, this method's works of separation did worse than predicting no change. They are those of ideal, clean faces, and can be many times the measured ones, above all on diamond, SiC and nitrides. Our DFT code often warns that a k-mesh, which is shifted off Γ, lacks the crystal's symmetry. For 107 bulk crystals with that warning, the HSE06 gaps were within 0.1 eV of VASP's. Its effect on the slabs is untested.", "warnings": ["Nothing tests how far the two crystals would react in time, or whether this interface could be grown. Other faces, endings or oxygen contents can give very different values."], "caution": "Some of these results are doubtful; see the notes after them.", "substrate": {"formula": "CaCN2", "space_group": "R-3m", "lattice_lengths_A": [3.667, 3.667, 14.834], "face": "(11-20)", "cells_in_the_ending": 1, "outer_planes_before_relaxing": "CaCN₂, CaCN₂ at 1.8 Å", "on_the_relaxed_bare_face": "each element's outermost atom lies at a depth of 0.0 Å for C, 0.0 Å for N and 0.1 Å for Ca", "hse06_gap_eV": 4.85, "r2scan_rvv10_gap_without_spin_orbit_coupling_eV": 3.92, "spin_orbit_coupling_included": false, "bare_ionisation_energy_eV": 5.18, "bare_electron_affinity_eV": 0.32}, "film": {"formula": "PtSe2", "space_group": "P-3m1", "lattice_lengths_A": [3.73, 3.73, 5.346], "face": "(0001)", "cells_in_the_ending": 1, "outer_planes_before_relaxing": "Se, Pt at 1.3 Å, Se at 2.6 Å", "on_the_relaxed_bare_face": "each element's outermost atom lies at a depth of 0.0 Å for Se and 1.3 Å for Pt", "note": "The lattice lengths are the unstrained crystal's, and the bare levels the strained film's.", "bare_work_function_eV": 4.94}, "fit": "8 cells of PtSe₂(0001) on 3 of CaCN₂(11-20), with [1-100] along [1-100], in 94.2 Å² and 192 atoms; the film is strained by −0.6% and −1.7% in the plane and +1.8% along its normal", "values": {"electron_barrier_eV": 3.98, "hole_barrier_eV": 0.87, "work_of_separation_J_per_m2": 0.38, "shortest_distance_across_A": 3.02, "interface_dipole_eV": 0.63}, "standard_errors": {"electron_barrier_eV": 0.21, "hole_barrier_eV": 0.21, "interface_dipole_eV": 0.21}, "definitions": {"electron_barrier_eV": "The substrate's conduction edge less the Fermi level.", "hole_barrier_eV": "The Fermi level less the substrate's valence edge.", "work_of_separation_J_per_m2": "The energy to part the interface into two relaxed slabs, with the film still strained.", "shortest_distance_across_A": "The shortest distance between an atom of the substrate and one of the film.", "interface_dipole_eV": "How far joining raises the film's levels against the substrate's, from where a common vacuum level puts them.", "standard_errors": "Rough allowances for tied endings, a field in a slab, charge in r²SCAN's bands or a semimetal's gap on the k-mesh. They aren't statistical, and leave out the method's own error."}, "search": ["the learned potential PET-MAD, with D3's dispersion, relaxed 32 placings, and has a work of separation of 0.42 J/m² for this one", "CaCN₂ ends, before relaxing and in one cell of its face, in CaCN₂, CaCN₂ at 1.8 Å", "PtSe₂ ends, before relaxing and in one cell of its face, in Se, Pt at 1.3 Å, Se at 2.6 Å"], "other_endings": [], "bonding": "shortest distance across 3.02 Å (Se–C, the film's atom first); contacts within 1.17 times their covalent radii and 0.7 Å of both atoms' shortest: Se–Ca 4.2 per nm² at 3.06–3.42 Å", "structure": {"cell_A": [[-2.5, 5.839, 0.0], [-13.637, -5.839, 0.0], [0.0, 0.0, 46.08]], "symbols": "Ca C N N Ca C N N Ca C N N Ca C N N Ca C N N Ca C N N Ca C N N Ca C N N Ca C N N Ca C N N Ca C N N Ca C N N Ca C N N Ca C N N Ca C N N Ca C N N Ca C N N Ca C N N Ca C N N Ca C N N Ca C N N Ca C N N Ca C N N Ca C N N Ca C N N Ca C N N Ca C N N Ca C N N Ca C N N Ca C N N Se Pt Se Se Pt Se Se Pt Se Se Pt Se Se Pt Se Se Pt Se Se Pt Se Se Pt Se Se Pt Se Se Pt Se Se Pt Se Se Pt Se Se Pt Se Se Pt Se Se Pt Se Se Pt Se Se Pt Se Se Pt Se Se Pt Se Se Pt Se Se Pt Se Se Pt Se Se Pt Se Se Pt Se", "substrate_atoms": 120, "positions_from_the_learned_potential_A": [[-6.62, 2.93, 6.82], [-8.05, 0.01, 6.68], [-7.01, 0.66, 6.68], [-9.09, -0.65, 6.7], [-5.37, 0.0, 8.39], [-6.81, -2.92, 8.52], [-5.7, -2.42, 8.5], [-10.43, 2.42, 8.52], [-6.62, 2.92, 10.36], [-8.07, 0.0, 10.3], [-6.94, 0.48, 10.3], [-9.2, -0.48, 10.31], [-5.38, 0.0, 12.17], [-6.82, -2.92, 12.17], [-8.19, 3.4, 12.17], [-7.95, -3.4, 12.17], [-6.63, 2.92, 14.0], [-8.07, 0.0, 14.0], [-6.94, 0.48, 14.0], [-9.2, -0.48, 14.0], [-5.38, 0.0, 15.84], [-6.82, -2.92, 15.84], [-8.19, 3.4, 15.84], [-7.95, -3.4, 15.84], [-6.63, 2.92, 17.67], [-8.07, 0.0, 17.67], [-6.94, 0.48, 17.67], [-9.2, -0.48, 17.67], [-5.37, -0.01, 19.53], [-6.82, -2.92, 19.52], [-8.18, 3.38, 19.53], [-7.95, -3.38, 19.51], [-6.6, 2.89, 21.43], [-8.06, -0.01, 21.37], [-6.92, 0.45, 21.4], [-9.19, -0.47, 21.35], [-10.78, 0.03, 23.07], [-9.29, 2.9, 23.08], [-5.72, -2.35, 23.11], [-10.37, 2.31, 23.09], [-14.88, -2.91, 6.82], [-2.67, 0.01, 6.68], [-1.63, 0.66, 6.68], [-3.71, -0.65, 6.7], [-16.13, 0.0, 8.39], [-3.93, 2.92, 8.52], [-2.82, 3.42, 8.5], [-5.05, 2.42, 8.52], [-14.88, -2.92, 10.36], [-2.69, 0.0, 10.3], [-1.56, 0.48, 10.3], [-3.82, -0.48, 10.31], [-0.0, 0.0, 12.17], [-3.94, 2.92, 12.17], [-2.81, 3.4, 12.17], [-5.07, 2.44, 12.17], [-1.25, 2.92, 14.0], [-2.69, 0.0, 14.0], [-1.56, 0.48, 14.0], [-3.82, -0.48, 14.0], [-0.0, 0.0, 15.84], [-3.94, 2.92, 15.84], [-2.81, 3.4, 15.84], [-5.07, 2.44, 15.84], [-1.25, 2.92, 17.67], [-2.69, 0.0, 17.67], [-1.56, 0.48, 17.67], [-3.82, -0.48, 17.67], [-0.01, 0.01, 19.49], [-3.94, 2.92, 19.5], [-2.82, 3.41, 19.49], [-5.07, 2.42, 19.51], [-14.88, -2.9, 21.39], [-2.69, 0.0, 21.35], [-1.58, 0.52, 21.32], [-3.8, -0.52, 21.38], [-5.35, -0.04, 23.15], [-3.93, 2.92, 23.03], [-2.92, 3.61, 23.0], [-4.93, 2.23, 23.07], [-9.5, -2.91, 6.82], [-13.43, 0.01, 6.68], [-12.39, 0.66, 6.68], [-14.47, -0.65, 6.7], [-10.75, 0.0, 8.39], [-12.19, -2.92, 8.52], [-11.08, -2.42, 8.5], [-13.31, -3.42, 8.52], [-9.5, -2.92, 10.36], [-13.45, 0.0, 10.3], [-12.32, 0.48, 10.3], [-14.58, -0.48, 10.31], [-10.76, 0.0, 12.17], [-12.2, -2.92, 12.17], [-11.07, -2.44, 12.17], [-13.33, -3.4, 12.17], [-9.51, -2.92, 14.0], [-13.45, 0.0, 14.0], [-12.32, 0.48, 14.0], [-14.58, -0.48, 14.0], [-10.76, 0.0, 15.84], [-12.2, -2.92, 15.84], [-11.07, -2.44, 15.84], [-13.33, -3.4, 15.84], [-9.51, -2.92, 17.67], [-13.45, 0.0, 17.67], [-12.32, 0.48, 17.67], [-14.58, -0.48, 17.67], [-10.75, 0.02, 19.5], [-12.2, -2.91, 19.51], [-11.07, -2.42, 19.52], [-13.32, -3.39, 19.5], [-9.52, -2.89, 21.43], [-13.45, 0.03, 21.31], [-12.33, 0.52, 21.33], [-14.57, -0.47, 21.31], [-13.63, -5.8, 23.03], [-12.21, -2.88, 23.11], [-11.16, -2.25, 23.13], [-13.25, -3.52, 23.07], [-7.45, 3.2, 39.4], [-5.33, 2.96, 38.07], [-3.67, -0.92, 36.76], [-7.47, 3.24, 34.03], [-5.35, 3.01, 32.7], [-3.69, -0.88, 31.37], [-7.49, 3.27, 28.61], [-5.36, 3.03, 27.28], [-3.71, -0.83, 25.97], [-10.86, 1.74, 39.4], [-8.74, 1.51, 38.07], [-7.08, -2.38, 36.76], [-10.88, 1.78, 34.03], [-8.76, 1.55, 32.7], [-7.1, -2.34, 31.37], [-10.89, 1.82, 28.62], [-8.78, 1.59, 27.29], [-7.13, -2.28, 26.0], [-7.9, -0.45, 39.4], [-5.79, -0.68, 38.07], [-6.62, 1.27, 36.76], [-7.92, -0.41, 34.03], [-5.81, -0.64, 32.7], [-6.64, 1.31, 31.37], [-7.94, -0.37, 28.62], [-5.82, -0.6, 27.32], [-6.66, 1.33, 25.96], [-14.27, 0.28, 39.4], [-12.15, 0.05, 38.07], [-10.49, -3.84, 36.76], [-14.29, 0.32, 34.03], [-12.17, 0.09, 32.7], [-10.51, -3.8, 31.37], [-14.3, 0.37, 28.61], [-12.19, 0.12, 27.31], [-10.5, -3.78, 25.96], [-11.31, -1.91, 39.4], [-9.2, -2.14, 38.07], [-10.03, -0.19, 36.76], [-11.33, -1.87, 34.03], [-9.22, -2.1, 32.7], [-10.05, -0.15, 31.37], [-11.37, -1.86, 28.63], [-9.23, -2.08, 27.31], [-10.06, -0.12, 26.01], [-4.04, 4.66, 39.4], [-1.92, 4.42, 38.07], [-0.26, 0.54, 36.76], [-4.06, 4.7, 34.03], [-1.94, 4.47, 32.7], [-0.28, 0.58, 31.37], [-4.08, 4.69, 28.63], [-1.95, 4.48, 27.32], [-0.3, 0.59, 26.01], [-1.09, 2.47, 39.4], [-12.6, -3.6, 38.07], [-13.44, -1.65, 36.76], [-1.11, 2.51, 34.03], [-12.62, -3.56, 32.7], [-13.46, -1.61, 31.37], [-1.11, 2.53, 28.62], [-12.63, -3.53, 27.28], [-13.48, -1.56, 25.97], [-4.5, 1.01, 39.4], [-2.38, 0.78, 38.07], [-3.21, 2.73, 36.76], [-4.51, 1.05, 34.03], [-2.4, 0.82, 32.7], [-3.23, 2.77, 31.37], [-4.52, 1.11, 28.62], [-2.41, 0.84, 27.32], [-3.23, 2.79, 26.0]], "relaxed_positions_A": [[-6.62, 2.93, 6.82], [-8.05, 0.01, 6.68], [-7.01, 0.66, 6.68], [-9.09, -0.65, 6.7], [-5.37, 0.0, 8.39], [-6.81, -2.92, 8.52], [-5.7, -2.42, 8.5], [-10.43, 2.42, 8.52], [-6.62, 2.92, 10.36], [-8.07, 0.0, 10.3], [-6.94, 0.48, 10.3], [-9.2, -0.48, 10.31], [-5.38, 0.0, 12.17], [-6.82, -2.92, 12.17], [-8.19, 3.4, 12.17], [-7.95, -3.4, 12.17], [-6.63, 2.92, 14.0], [-8.07, 0.0, 14.0], [-6.94, 0.48, 14.0], [-9.2, -0.48, 14.0], [-5.38, 0.0, 15.84], [-6.82, -2.92, 15.84], [-8.19, 3.4, 15.84], [-7.95, -3.4, 15.84], [-6.63, 2.92, 17.67], [-8.07, 0.0, 17.67], [-6.94, 0.48, 17.67], [-9.2, -0.48, 17.67], [-5.37, -0.02, 19.5], [-6.81, -2.92, 19.51], [-8.18, 3.39, 19.52], [-7.95, -3.39, 19.51], [-6.6, 2.89, 21.4], [-8.05, -0.01, 21.35], [-6.92, 0.45, 21.37], [-9.19, -0.47, 21.33], [-10.76, 0.03, 23.02], [-9.29, 2.9, 23.05], [-5.72, -2.34, 23.08], [-10.36, 2.31, 23.04], [-14.88, -2.91, 6.82], [-2.67, 0.01, 6.68], [-1.63, 0.66, 6.68], [-3.71, -0.65, 6.7], [-16.13, 0.0, 8.39], [-3.93, 2.92, 8.52], [-2.82, 3.42, 8.5], [-5.05, 2.42, 8.52], [-14.88, -2.92, 10.36], [-2.69, 0.0, 10.3], [-1.56, 0.48, 10.3], [-3.82, -0.48, 10.31], [0.0, 0.0, 12.17], [-3.94, 2.92, 12.17], [-2.81, 3.4, 12.17], [-5.07, 2.44, 12.17], [-1.25, 2.92, 14.0], [-2.69, 0.0, 14.0], [-1.56, 0.48, 14.0], [-3.82, -0.48, 14.0], [0.0, 0.0, 15.84], [-3.94, 2.92, 15.84], [-2.81, 3.4, 15.84], [-5.07, 2.44, 15.84], [-1.25, 2.92, 17.67], [-2.69, 0.0, 17.67], [-1.56, 0.48, 17.67], [-3.82, -0.48, 17.67], [-0.01, 0.01, 19.47], [-3.94, 2.91, 19.49], [-2.82, 3.41, 19.48], [-5.06, 2.42, 19.5], [-14.89, -2.89, 21.36], [-2.69, 0.0, 21.33], [-1.58, 0.53, 21.31], [-3.8, -0.52, 21.35], [-5.35, -0.05, 23.1], [-3.93, 2.93, 23.0], [-2.92, 3.62, 22.98], [-4.93, 2.22, 23.05], [-9.5, -2.91, 6.82], [-13.43, 0.01, 6.68], [-12.39, 0.66, 6.68], [-14.47, -0.65, 6.7], [-10.75, 0.0, 8.39], [-12.19, -2.92, 8.52], [-11.08, -2.42, 8.5], [-13.31, -3.42, 8.52], [-9.5, -2.92, 10.36], [-13.45, 0.0, 10.3], [-12.32, 0.48, 10.3], [-14.58, -0.48, 10.31], [-10.76, 0.0, 12.17], [-12.2, -2.92, 12.17], [-11.07, -2.44, 12.17], [-13.33, -3.4, 12.17], [-9.51, -2.92, 14.0], [-13.45, 0.0, 14.0], [-12.32, 0.48, 14.0], [-14.58, -0.48, 14.0], [-10.76, 0.0, 15.84], [-12.2, -2.92, 15.84], [-11.07, -2.44, 15.84], [-13.33, -3.4, 15.84], [-9.51, -2.92, 17.67], [-13.45, 0.0, 17.67], [-12.32, 0.48, 17.67], [-14.58, -0.48, 17.67], [-10.75, 0.02, 19.48], [-12.2, -2.91, 19.5], [-11.07, -2.42, 19.51], [-13.32, -3.4, 19.49], [-9.52, -2.89, 21.39], [-13.45, 0.03, 21.31], [-12.33, 0.52, 21.32], [-14.57, -0.47, 21.29], [-13.64, -5.79, 22.99], [-12.2, -2.88, 23.07], [-11.15, -2.24, 23.11], [-13.25, -3.52, 23.04], [-7.45, 3.19, 39.43], [-5.33, 2.95, 38.1], [-3.67, -0.93, 36.79], [-7.47, 3.23, 34.05], [-5.35, 3.0, 32.73], [-3.69, -0.89, 31.4], [-7.49, 3.27, 28.61], [-5.36, 3.03, 27.28], [-3.71, -0.83, 25.95], [-10.86, 1.73, 39.43], [-8.74, 1.49, 38.1], [-7.08, -2.39, 36.79], [-10.88, 1.77, 34.05], [-8.76, 1.54, 32.73], [-7.1, -2.35, 31.4], [-10.89, 1.82, 28.62], [-8.78, 1.58, 27.3], [-7.12, -2.29, 25.98], [-7.9, -0.46, 39.43], [-5.79, -0.7, 38.1], [-6.62, 1.26, 36.79], [-7.92, -0.42, 34.05], [-5.81, -0.65, 32.73], [-6.64, 1.3, 31.4], [-7.94, -0.37, 28.62], [-5.83, -0.61, 27.31], [-6.66, 1.33, 25.94], [-14.27, 0.27, 39.43], [-12.15, 0.03, 38.1], [-10.49, -3.85, 36.79], [-14.29, 0.31, 34.05], [-12.17, 0.08, 32.73], [-10.51, -3.81, 31.4], [-14.3, 0.37, 28.61], [-12.19, 0.12, 27.32], [-10.5, -3.78, 25.95], [-11.31, -1.92, 39.43], [-9.2, -2.16, 38.1], [-10.03, -0.2, 36.79], [-11.33, -1.88, 34.05], [-9.22, -2.11, 32.73], [-10.05, -0.16, 31.4], [-11.37, -1.87, 28.62], [-9.23, -2.08, 27.31], [-10.06, -0.13, 26.0], [-4.04, 4.65, 39.43], [-1.92, 4.41, 38.1], [-0.26, 0.53, 36.79], [-4.06, 4.69, 34.05], [-1.94, 4.45, 32.73], [-0.28, 0.57, 31.4], [-4.08, 4.7, 28.63], [-1.95, 4.48, 27.32], [-0.3, 0.58, 26.0], [-1.09, 2.46, 39.43], [-12.6, -3.62, 38.1], [-13.44, -1.66, 36.79], [-1.11, 2.5, 34.05], [-12.62, -3.57, 32.73], [-13.46, -1.62, 31.4], [-1.1, 2.53, 28.62], [-12.63, -3.54, 27.27], [-13.48, -1.56, 25.95], [-4.5, 1.0, 39.43], [-2.38, 0.76, 38.1], [-3.21, 2.72, 36.79], [-4.51, 1.04, 34.05], [-2.4, 0.81, 32.73], [-3.23, 2.76, 31.4], [-4.53, 1.11, 28.61], [-2.42, 0.84, 27.32], [-3.23, 2.78, 25.98]], "largest_force_eV_per_A": 0.046}, "notes_on_the_results": {"warnings": ["PtSe₂ has few states at its Fermi level, which its faces, strain or doping can therefore move, and it's calculated without spin–orbit coupling. On this k-mesh its slab shows a gap of 0.42 eV, within which that level is unsure, and the standard errors allow half of it.", "The calculated cell of PtSe₂ differs in shape from its measured one by over 5%, so the fit and the strains may not be the real crystal's."]}, "run_times": ["structure search with the learned potential PET-MAD and D3 (192 atoms): 640 s on 16 vCPUs (AMD EPYC).", "r²SCAN+rVV10 potentials and edges of a bulk crystal in our DFT code (4 atoms): 5 s on 16 vCPUs (AMD EPYC).", "HSE06 band edges of a bulk crystal in our DFT code (4 atoms): 8 s on 16 vCPUs (Intel Xeon).", "r²SCAN+rVV10 relaxation of a slab in our DFT code, 3 runs (72 to 192 atoms): 99 to 670 s each on 16 vCPUs (AMD EPYC, Intel Xeon).", "r²SCAN+rVV10 single point of a slab in our DFT code (192 atoms): 872 s on 60 vCPUs (Intel Xeon).", "r²SCAN+rVV10 single point of a slab in our DFT code, 2 runs (72 to 120 atoms): 317 to 373 s each on 16 vCPUs (Intel Xeon)."]}